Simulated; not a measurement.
{"subject": "A step of wet etching: the Si–O bond of SiF₃–OTi(OH)₃, attacked in water by HF₂⁻, with 3 further water molecules", "context": "The cluster is a free molecule that stands for one site of a silicate of Ti, with no lattice to hold it. A metal starts with at most four neighbours here, fewer than it has in many solids, and so may react far more easily than its film. Its levels include its uptake of water, which is taken to be fast, so they aren't like for like with a nonmetal's. It can take up only the case's own few waters, which it shares with any second metal, so it may still have too few. The etchant is met in buffered and dilute HF. Clusters and etchants are crossed systematically, so this needn't be a workable etch, and one step's rate isn't a film's etch rate.", "cluster_smiles": "[OH][Ti]([OH])([OH])[O:2][Si:1](F)(F)F", "etchant_smiles": "[F-:3].F", "numbered_atoms": "1 is the centre, 2 leaves it, and 3 or an atom like it attacks. Protons on N, O, S and halogens are free to move, so the names are of the starting forms.", "total_charge": -1, "method": {"search": "A learned potential (OrbMol-v2), with a correction for the solvent that we fitted to DFT, searched at random for the complexes, intermediates and saddles, with protons passing directly or by way of the other molecules. It kept only paths on which the named etchant breaks the named bond, though a water may bind the centre too, and which leave the cluster's other bonds whole. So an attack by another of the molecules, on another bond or on a capping group may be faster. It also left out structures with a further bridge to a metal, which can be much lower. Most of that search ran on a quicker network that we taught to copy the potential, which then refined the lowest. A second search tried more of the waters on each metal, and other ways of sharing them and their protons, at the minima and saddles of the likelier paths, and a third did so again at those that then seemed to decide the barrier. DFT converged those that seemed clearly lower, and ωB97M-V chose among them. B3LYP-D4 binds each of a metal's ligands about 10 kJ/mol more weakly than ωB97M-V. That, and its liking for H₃O⁺, were then allowed for in choosing those forms, the paths and the side wells. All structures are closed shells, so no path by way of radicals, or of the solid's own electrons and holes, was searched.", "structures_and_vibrations": "B3LYP-D4 in PySCF, in a C-PCM continuum of water with SMD's radii (but at least 2 Å for metals), then converged the lowest candidates, followed each saddle downhill to both its ends by relaxations in short steps, and gave the vibrations, by differences of its forces. Its basis is def2-SVP on H to F, and def2-TZVP on heavier atoms without the main groups' f functions, with diffuse functions on N, chalcogens and halogens. Every structure, vibration and energy here is from DFT or beyond. ", "energies": "Final energies are single points by PySCF, in the def2-TZVPD basis with density fitting, in SMD's continuum of water at 25 °C, with SMD18's radii for Br and I and at least 2 Å for each metal. Elements past Kr have def2's scalar-relativistic core potentials, and there is no other relativity, no spin–orbit coupling and no counterpoise correction. The second continuum is C-PCM, with 1.2 times the van der Waals radii (1.32 Å for H, and at least 2.4 Å for metals) and no surface tensions. The values in a vacuum are on the same structures. There most ions with two or more negative charges don't bind their last electrons, which only the basis holds in. CCSD(T) is a composite estimate of its basis limit in a vacuum, with ωB97M-V's solvation energy added: Hartree–Fock in quadruple zeta, MP2's correlation extrapolated from triple and quadruple zeta (both by PySCF), and Psi4's DLPNO-CCSD(T) less its local MP2 in triple zeta, with its normal cut-offs, but for a tight one on pairs and looser ones on triples. The bases are jun-cc-pV(n+d)Z for H, B to F and Al to Cl, cc-pwCVnZ for the d block, and aug-cc-pwCVnZ less its highest diffuse shell for the heavier p block, with core potentials from Cu on. The d block's outer cores and the heavier p block's d shells are correlated, and other cores are frozen. On 14 small reactions of ours, the local approximation was 0.014 eV (0.6% of their mean size) from canonical CCSD(T) on average, and at most 0.04 eV (3%), and bound every complex a little too weakly.", "charges_and_bond_orders": "Charges, Wiberg's bond orders (both in intrinsic atomic orbitals) and frontier levels are ωB97M-V's in SMD. Atoms are numbered by their lines in that point's own structure, and angles are in degrees.", "free_energies": "A free energy adds to each method's energy the zero-point and thermal terms of a rigid rotor and harmonic oscillator, with Grimme's free-rotor entropy for soft modes, at 1 mol/L. Each state is the lowest arrangement that was found for it, with no symmetry number or entropy of conformers, so values are for one bond. Changes of conformer and of hydrogen bonds, the moves of protons away from an intermediate's centre or within the reactants' and products' complexes, and a metal's uptake of water are all taken to be fast.", "barriers_and_rates": "The barrier is the largest rise in free energy along the path, from the separate reactants, their complex, or any intermediate that is reached before that rise's top. B3LYP-D4, with estimated thermal terms, judges which minima off the path are so reached. But where such a minimum seemed deep enough to raise the barrier, and its way in lay within about 30 kJ/mol of that top, ωB97M-V at 25 °C settles it for all methods. Every method's barrier is along the path that is lowest by ωB97M-V, which needn't be its own lowest. Rates are Eyring's, with no tunnelling or recrossing. The continuum is that of pure water at 25 °C at every temperature, which is a rough stand-in for a hot or concentrated bath, and its own entropy is counted in the energy. Bringing molecules together costs a gas's entropy here, so a barrier from the separate reactants probably grows too fast with temperature, by roughly 15 kJ/mol in 100 K, and these rates give no reliable activation energy."}, "known_errors": "These calculations missed their check against measurements, in every method. On 31 measured rates of molecules in water, ωB97M-V's barriers are 13 kJ/mol (17%) off on average, which is over a hundredfold in rate. It orders 49 of 53 clearly different pairs of molecules' rates rightly, but its differences are about as far off as the measured ones are large. Against 19 etch rates of Si, Ge and their compounds, each taken as one site's barrier, it's 27 kJ/mol (30%) off, and orders only 16 of 21 clear pairs rightly, so it doesn't predict selectivities. Its 22 activation energies are 30 kJ/mol (51%) too low on average. No molecule tested an oxidation, fluoride's attack on Si, or any bond of Si or Ge but Si–O, and nothing tested HfO₂, ZrO₂, a low-k film or any III–V compound but AlN. For Si–O bonds, ωB97M-V's barriers are 13 kJ/mol (19%) too high on average for four methylsiloxanes with H₃O⁺ and OH⁻, but 30 (30%) too low against six etch rates of silica. In our own tests, three new searches in place of the one, with an earlier and less thorough way of following them up, moved 102 barriers by 4 kJ/mol (6%) on average, 13 of them by over 10, and by at most 26. Converging and vibrating the structures again in a triple-zeta basis on every atom moved 21 smaller cases' barriers by 1.2 kJ/mol (1.4%) on average, and by at most 4. The forces leave out the grid's response. Adding it, on a finer grid, moved 34 structures' free energies by 0.3 kJ/mol on average (0.4% of a typical barrier), and by at most 3.", "separate_reactants": {"about": "The zero of every level is the cluster alone at 1 mol/L, and the etchant together with its waters at 1 mol/L, each in the continuum. Its metal has taken up no more water there, so the other levels include any that it then binds. The etchant's waters are arranged as in a further search, for forms with fewer hydrogen bonds, whose softer vibrations lower the free energy. ", "cluster": {"centre": "Si6", "centre's_charge": 2.13, "centre's_neighbours": [{"atoms": "Si6–O5", "group": "O(Ti), which leaves", "length_ang": 1.567, "bond_order": 0.87, "charge": -0.95, "hydrogen_bonds_accepted": 0}, {"atoms": "Si6–F7", "group": "F", "length_ang": 1.591, "bond_order": 0.65, "charge": -0.57, "hydrogen_bonds_accepted": 0, "angle_from_the_leaving_atom": 113}, {"atoms": "Si6–F8", "group": "F", "length_ang": 1.591, "bond_order": 0.65, "charge": -0.57, "hydrogen_bonds_accepted": 0, "angle_from_the_leaving_atom": 113}, {"atoms": "Si6–F9", "group": "F", "length_ang": 1.591, "bond_order": 0.65, "charge": -0.57, "hydrogen_bonds_accepted": 0, "angle_from_the_leaving_atom": 113}], "highest_filled_eV": -11.841, "lowest_empty_eV": 0.513, "imaginary_modes_counted_as_real_per_cm": ["33i", "23i"]}, "etchant_with_its_waters": {"molecules": "HF₂⁻ + 3 H₂O", "highest_filled_eV": -11.33, "imaginary_modes_counted_as_real_per_cm": ["52i"]}}, "mechanism": "associative: the centre takes a new group, and the bond breaks afterwards", "lowest_path_found": [{"point": "the reactants' complex", "molecules": "SiTiH₇O₆F₃ + HF + F⁻ + H₂O", "free_energy_at_25_C_kJ_per_mol": {"PBE0-D3(BJ)": 18.1, "r²SCAN-D4": 2.0, "LC-ωPBE-D3(BJ)": 12.8, "ωB97M-V in C-PCM": -0.3}, "energy_without_thermal_terms_by_ωB97M-V_kJ_per_mol": -89.1, "centre": "Si6", "centre's_charge": 2.08, "centre's_neighbours": [{"atoms": "Si6–O5", "group": "O(Ti), which leaves", "length_ang": 1.566, "bond_order": 0.92, "charge": -0.99, "hydrogen_bonds_accepted": 0}, {"atoms": "Si6–F7", "group": "F", "length_ang": 1.597, "bond_order": 0.63, "charge": -0.58, "hydrogen_bonds_accepted": 0, "angle_from_the_leaving_atom": 116}, {"atoms": "Si6–F8", "group": "F", "length_ang": 1.602, "bond_order": 0.63, "charge": -0.58, "hydrogen_bonds_accepted": 0, "angle_from_the_leaving_atom": 111}, {"atoms": "Si6–F9", "group": "F", "length_ang": 1.597, "bond_order": 0.63, "charge": -0.58, "hydrogen_bonds_accepted": 0, "angle_from_the_leaving_atom": 115}]}, {"point": "saddle 1", "what": "Between the two ends of its descents, Si6–F10 forms and H23 moves from F10 to O14.", "unstable_mode_per_cm": "136i", "that_mode_mostly_changes": ["Si6–F10", "F10–H23"], "free_energy_at_25_C_kJ_per_mol": {"ωB97M-V": 27.9, "PBE0-D3(BJ)": 40.1, "r²SCAN-D4": 20.6, "LC-ωPBE-D3(BJ)": 32.2, "ωB97M-V in C-PCM": 24.0}, "energy_without_thermal_terms_by_ωB97M-V_kJ_per_mol": -72.1, "centre": "Si6", "centre's_charge": 2.06, "centre's_neighbours": [{"atoms": "Si6–O5", "group": "O(Ti), which leaves", "length_ang": 1.573, "bond_order": 0.89, "charge": -0.97, "hydrogen_bonds_accepted": 0}, {"atoms": "Si6–F7", "group": "F", "length_ang": 1.599, "bond_order": 0.63, "charge": -0.58, "hydrogen_bonds_accepted": 0, "angle_from_the_leaving_atom": 119}, {"atoms": "Si6–F8", "group": "F", "length_ang": 1.623, "bond_order": 0.6, "charge": -0.6, "hydrogen_bonds_accepted": 0, "angle_from_the_leaving_atom": 106}, {"atoms": "Si6–F9", "group": "F", "length_ang": 1.599, "bond_order": 0.63, "charge": -0.58, "hydrogen_bonds_accepted": 0, "angle_from_the_leaving_atom": 118}, {"atoms": "Si6–F10", "group": "F", "length_ang": 2.506, "bond_order": 0.13, "charge": -0.68, "hydrogen_bonds_accepted": 1, "angle_from_the_leaving_atom": 81}], "other_changing_bonds": [{"atoms": "F10–H23", "length_ang": 1.232, "bond_order": 0.33}, {"atoms": "O14–H23", "length_ang": 1.125, "bond_order": 0.5}], "other_imaginary_modes_counted_as_real_per_cm": ["16i"]}, {"point": "intermediate 1", "what": "an adduct", "molecules": "SiTiH₈O₆F₄ + F⁻ + H₂O", "free_energy_at_25_C_kJ_per_mol": {"ωB97M-V": -21.4, "r²SCAN-D4": -30.4, "LC-ωPBE-D3(BJ)": -11.3, "ωB97M-V in C-PCM": -29.5}, "energy_without_thermal_terms_by_ωB97M-V_kJ_per_mol": -126.6, "centre": "Si6", "centre's_charge": 2.04, "centre's_neighbours": [{"atoms": "Si6–O5", "group": "O(Ti), which leaves", "length_ang": 1.644, "bond_order": 0.7, "charge": -0.85, "hydrogen_bonds_accepted": 0}, {"atoms": "Si6–F7", "group": "F", "length_ang": 1.637, "bond_order": 0.59, "charge": -0.6, "hydrogen_bonds_accepted": 0, "angle_from_the_leaving_atom": 120}, {"atoms": "Si6–F8", "group": "F", "length_ang": 1.728, "bond_order": 0.48, "charge": -0.62, "hydrogen_bonds_accepted": 1, "angle_from_the_leaving_atom": 92}, {"atoms": "Si6–F9", "group": "F", "length_ang": 1.637, "bond_order": 0.59, "charge": -0.6, "hydrogen_bonds_accepted": 0, "angle_from_the_leaving_atom": 121}, {"atoms": "Si6–F11", "group": "F", "length_ang": 1.688, "bond_order": 0.52, "charge": -0.65, "hydrogen_bonds_accepted": 0, "angle_from_the_leaving_atom": 93}]}, {"point": "saddle 2", "what": "Between the two ends of its descents, Si6–F11 forms.", "unstable_mode_per_cm": "98i", "that_mode_mostly_changes": ["Si6–F11"], "free_energy_at_25_C_kJ_per_mol": {"ωB97M-V": 6.9, "PBE0-D3(BJ)": 24.7, "r²SCAN-D4": -1.9, "LC-ωPBE-D3(BJ)": 19.0, "ωB97M-V in C-PCM": 3.0}, "energy_without_thermal_terms_by_ωB97M-V_kJ_per_mol": -94.4, "centre": "Si6", "centre's_charge": 2.02, "centre's_neighbours": [{"atoms": "Si6–O5", "group": "O(Ti), which leaves", "length_ang": 1.683, "bond_order": 0.64, "charge": -0.8, "hydrogen_bonds_accepted": 0}, {"atoms": "Si6–F7", "group": "F", "length_ang": 1.694, "bond_order": 0.52, "charge": -0.63, "hydrogen_bonds_accepted": 1, "angle_from_the_leaving_atom": 89}, {"atoms": "Si6–F8", "group": "F", "length_ang": 1.657, "bond_order": 0.57, "charge": -0.62, "hydrogen_bonds_accepted": 0, "angle_from_the_leaving_atom": 152}, {"atoms": "Si6–F9", "group": "F", "length_ang": 1.68, "bond_order": 0.54, "charge": -0.64, "hydrogen_bonds_accepted": 0, "angle_from_the_leaving_atom": 90}, {"atoms": "Si6–F10", "group": "F", "length_ang": 1.637, "bond_order": 0.57, "charge": -0.62, "hydrogen_bonds_accepted": 0, "angle_from_the_leaving_atom": 105}, {"atoms": "Si6–F11", "group": "F", "length_ang": 2.799, "bond_order": 0.08, "charge": -0.68, "hydrogen_bonds_accepted": 2, "angle_from_the_leaving_atom": 77}]}, {"point": "intermediate 2", "what": "an adduct", "molecules": "SiTiH₈O₆F₅⁻ + H₂O", "free_energy_at_25_C_kJ_per_mol": {"ωB97M-V": -52.0, "PBE0-D3(BJ)": -25.9, "r²SCAN-D4": -53.4, "LC-ωPBE-D3(BJ)": -37.3, "ωB97M-V in C-PCM": -51.4}, "energy_without_thermal_terms_by_ωB97M-V_kJ_per_mol": -157.7, "centre": "Si6", "centre's_charge": 1.98, "centre's_neighbours": [{"atoms": "Si6–O5", "group": "O(Ti), which leaves", "length_ang": 1.777, "bond_order": 0.52, "charge": -0.73, "hydrogen_bonds_accepted": 0}, {"atoms": "Si6–F7", "group": "F", "length_ang": 1.738, "bond_order": 0.46, "charge": -0.62, "hydrogen_bonds_accepted": 1, "angle_from_the_leaving_atom": 89}, {"atoms": "Si6–F8", "group": "F", "length_ang": 1.691, "bond_order": 0.51, "charge": -0.65, "hydrogen_bonds_accepted": 0, "angle_from_the_leaving_atom": 90}, {"atoms": "Si6–F9", "group": "F", "length_ang": 1.712, "bond_order": 0.49, "charge": -0.62, "hydrogen_bonds_accepted": 1, "angle_from_the_leaving_atom": 90}, {"atoms": "Si6–F10", "group": "F", "length_ang": 1.691, "bond_order": 0.52, "charge": -0.65, "hydrogen_bonds_accepted": 0, "angle_from_the_leaving_atom": 178}, {"atoms": "Si6–F11", "group": "F", "length_ang": 1.735, "bond_order": 0.47, "charge": -0.62, "hydrogen_bonds_accepted": 1, "angle_from_the_leaving_atom": 89}]}, {"point": "saddle 3", "what": "Between the two ends of its descents, H18 moves from O13 to O5, H21 moves from O12 to O13 and H24 moves from O4 to O12.", "unstable_mode_per_cm": "578i", "that_mode_mostly_changes": ["O12–H21", "O13–H21"], "free_energy_at_25_C_kJ_per_mol": {"ωB97M-V": 9.7, "PBE0-D3(BJ)": 21.6, "r²SCAN-D4": -8.1, "LC-ωPBE-D3(BJ)": 19.6, "ωB97M-V in C-PCM": 19.2}, "energy_without_thermal_terms_by_ωB97M-V_kJ_per_mol": -92.0, "centre": "Si6", "centre's_charge": 1.97, "centre's_neighbours": [{"atoms": "Si6–O5", "group": "O(Ti), which leaves", "length_ang": 1.791, "bond_order": 0.51, "charge": -0.81, "hydrogen_bonds_accepted": 1}, {"atoms": "Si6–F7", "group": "F", "length_ang": 1.701, "bond_order": 0.5, "charge": -0.66, "hydrogen_bonds_accepted": 0, "angle_from_the_leaving_atom": 90}, {"atoms": "Si6–F8", "group": "F", "length_ang": 1.711, "bond_order": 0.49, "charge": -0.65, "hydrogen_bonds_accepted": 0, "angle_from_the_leaving_atom": 90}, {"atoms": "Si6–F9", "group": "F", "length_ang": 1.728, "bond_order": 0.48, "charge": -0.64, "hydrogen_bonds_accepted": 1, "angle_from_the_leaving_atom": 89}, {"atoms": "Si6–F10", "group": "F", "length_ang": 1.702, "bond_order": 0.51, "charge": -0.66, "hydrogen_bonds_accepted": 0, "angle_from_the_leaving_atom": 179}, {"atoms": "Si6–F11", "group": "F", "length_ang": 1.728, "bond_order": 0.47, "charge": -0.63, "hydrogen_bonds_accepted": 1, "angle_from_the_leaving_atom": 90}], "other_changing_bonds": [{"atoms": "O4–H24", "length_ang": 1.595, "bond_order": 0.16}, {"atoms": "O5–H18", "length_ang": 1.643, "bond_order": 0.12}, {"atoms": "O12–H21", "length_ang": 1.216, "bond_order": 0.41}, {"atoms": "O12–H24", "length_ang": 1.02, "bond_order": 0.67}, {"atoms": "O13–H21", "length_ang": 1.207, "bond_order": 0.42}]}, {"point": "intermediate 3", "what": "an adduct", "molecules": "SiTiH₈O₆F₅⁻ + H₂O", "free_energy_at_25_C_kJ_per_mol": {"ωB97M-V": -51.9, "PBE0-D3(BJ)": -26.3, "r²SCAN-D4": -54.4, "LC-ωPBE-D3(BJ)": -36.1, "ωB97M-V in C-PCM": -55.2}, "energy_without_thermal_terms_by_ωB97M-V_kJ_per_mol": -162.5, "centre": "Si6", "centre's_charge": 1.99, "centre's_neighbours": [{"atoms": "Si6–O5", "group": "OH(Ti), which leaves", "length_ang": 1.81, "bond_order": 0.48, "charge": -0.83, "hydrogen_bonds_accepted": 0}, {"atoms": "Si6–F7", "group": "F", "length_ang": 1.691, "bond_order": 0.52, "charge": -0.65, "hydrogen_bonds_accepted": 0, "angle_from_the_leaving_atom": 89}, {"atoms": "Si6–F8", "group": "F", "length_ang": 1.685, "bond_order": 0.53, "charge": -0.64, "hydrogen_bonds_accepted": 0, "angle_from_the_leaving_atom": 179}, {"atoms": "Si6–F9", "group": "F", "length_ang": 1.715, "bond_order": 0.48, "charge": -0.62, "hydrogen_bonds_accepted": 1, "angle_from_the_leaving_atom": 89}, {"atoms": "Si6–F10", "group": "F", "length_ang": 1.722, "bond_order": 0.47, "charge": -0.61, "hydrogen_bonds_accepted": 1, "angle_from_the_leaving_atom": 89}, {"atoms": "Si6–F11", "group": "F", "length_ang": 1.721, "bond_order": 0.48, "charge": -0.62, "hydrogen_bonds_accepted": 1, "angle_from_the_leaving_atom": 89}]}, {"point": "saddle 4", "what": "Between the two ends of its descents, Si6–O5 breaks.", "unstable_mode_per_cm": "57i", "that_mode_mostly_changes": ["O5–Si6"], "free_energy_at_25_C_kJ_per_mol": {"ωB97M-V": 3.5, "PBE0-D3(BJ)": 16.1, "r²SCAN-D4": -3.5, "LC-ωPBE-D3(BJ)": 18.8, "ωB97M-V in C-PCM": 1.8}, "energy_without_thermal_terms_by_ωB97M-V_kJ_per_mol": -94.4, "centre": "Si6", "centre's_charge": 2.09, "centre's_neighbours": [{"atoms": "Si6–O5", "group": "OH(Ti), which leaves", "length_ang": 3.163, "bond_order": 0.04, "charge": -0.79, "hydrogen_bonds_accepted": 0}, {"atoms": "Si6–F7", "group": "F", "length_ang": 1.647, "bond_order": 0.57, "charge": -0.59, "hydrogen_bonds_accepted": 1, "angle_from_the_leaving_atom": 72}, {"atoms": "Si6–F8", "group": "F", "length_ang": 1.623, "bond_order": 0.6, "charge": -0.6, "hydrogen_bonds_accepted": 0, "angle_from_the_leaving_atom": 176}, {"atoms": "Si6–F9", "group": "F", "length_ang": 1.637, "bond_order": 0.59, "charge": -0.6, "hydrogen_bonds_accepted": 0, "angle_from_the_leaving_atom": 66}, {"atoms": "Si6–F10", "group": "F", "length_ang": 1.667, "bond_order": 0.55, "charge": -0.63, "hydrogen_bonds_accepted": 0, "angle_from_the_leaving_atom": 82}, {"atoms": "Si6–F11", "group": "F", "length_ang": 1.69, "bond_order": 0.52, "charge": -0.61, "hydrogen_bonds_accepted": 1, "angle_from_the_leaving_atom": 90}]}, {"point": "the products' complex", "molecules": "TiH₉O₆⁺ + SiHOF₅²⁻", "free_energy_at_25_C_kJ_per_mol": {"ωB97M-V": -37.2, "PBE0-D3(BJ)": -12.9, "r²SCAN-D4": -41.1, "LC-ωPBE-D3(BJ)": -23.2, "ωB97M-V in C-PCM": -40.9}, "energy_without_thermal_terms_by_ωB97M-V_kJ_per_mol": -140.1, "centre": "Si6", "centre's_charge": 1.99, "centre's_neighbours": [{"atoms": "Si6–O5", "group": "OH(Ti), which leaves", "length_ang": 6.001, "bond_order": 0, "charge": -0.78, "hydrogen_bonds_accepted": 0}, {"atoms": "Si6–F7", "group": "F", "length_ang": 1.7, "bond_order": 0.51, "charge": -0.66, "hydrogen_bonds_accepted": 0}, {"atoms": "Si6–F8", "group": "F", "length_ang": 1.735, "bond_order": 0.46, "charge": -0.61, "hydrogen_bonds_accepted": 1}, {"atoms": "Si6–F9", "group": "F", "length_ang": 1.7, "bond_order": 0.52, "charge": -0.65, "hydrogen_bonds_accepted": 0}, {"atoms": "Si6–F10", "group": "F", "length_ang": 1.752, "bond_order": 0.45, "charge": -0.61, "hydrogen_bonds_accepted": 1}, {"atoms": "Si6–F11", "group": "F", "length_ang": 1.701, "bond_order": 0.51, "charge": -0.66, "hydrogen_bonds_accepted": 0}, {"atoms": "Si6–O13", "group": "OH", "length_ang": 1.766, "bond_order": 0.54, "charge": -0.88, "hydrogen_bonds_accepted": 1}]}], "barrier": {"at_25_C_kJ_per_mol": {"ωB97M-V": 61.7, "PBE0-D3(BJ)": 47.5, "r²SCAN-D4": 50.9, "LC-ωPBE-D3(BJ)": 57.0, "ωB97M-V in C-PCM": 70.6}, "range_over_the_methods_kJ_per_mol": 23.1, "that_range_as_percent_of_ωB97M-V's_barrier": 37, "by_ωB97M-V_it_runs": "from intermediate 2 to saddle 3", "its_parts_by_ωB97M-V_kJ_per_mol": {"energy_in_a_vacuum": 67.6, "the_continuum": -1.9, "thermal_enthalpy": -4.9, "minus_T_times_entropy": 9.3}, "the_same_rise_by_the_structures'_B3LYP-D4_kJ_per_mol": 40.8}, "rates": [{"celsius": 25, "barrier_by_ωB97M-V_kJ_per_mol": 61.7, "log10_of_the_rate_per_second_with_1_mol_per_L_of_etchant": {"ωB97M-V": 2.0, "PBE0-D3(BJ)": 4.5, "r²SCAN-D4": 3.9, "LC-ωPBE-D3(BJ)": 2.8, "ωB97M-V in C-PCM": 0.4}}, {"celsius": 80, "barrier_by_ωB97M-V_kJ_per_mol": 63.7, "log10_of_the_rate_per_second_with_1_mol_per_L_of_etchant": {"ωB97M-V": 3.5, "PBE0-D3(BJ)": 4.7, "r²SCAN-D4": 5.4, "LC-ωPBE-D3(BJ)": 4.2, "ωB97M-V in C-PCM": 2.1}}], "another_path": {"mechanism": "associative: the centre takes a new group, and the bond breaks afterwards", "points": ["the reactants' complex", "saddle 1", "intermediate 1", "saddle 2", "intermediate 2", {"point": "saddle 5", "what": "Between the two ends of its descents, Si6–O5 breaks.", "unstable_mode_per_cm": "41i", "that_mode_mostly_changes": ["O5–Si6"], "free_energy_at_25_C_kJ_per_mol": {"ωB97M-V": 13.1, "PBE0-D3(BJ)": 35.9, "r²SCAN-D4": 13.5, "LC-ωPBE-D3(BJ)": 28.7, "ωB97M-V in C-PCM": 14.1}, "energy_without_thermal_terms_by_ωB97M-V_kJ_per_mol": -90.0, "centre": "Si6", "centre's_charge": 2.09, "centre's_neighbours": [{"atoms": "Si6–O5", "group": "O(Ti), which leaves", "length_ang": 3.193, "bond_order": 0.04, "charge": -0.72, "hydrogen_bonds_accepted": 0}, {"atoms": "Si6–F7", "group": "F", "length_ang": 1.62, "bond_order": 0.6, "charge": -0.6, "hydrogen_bonds_accepted": 0, "angle_from_the_leaving_atom": 177}, {"atoms": "Si6–F8", "group": "F", "length_ang": 1.635, "bond_order": 0.6, "charge": -0.6, "hydrogen_bonds_accepted": 0, "angle_from_the_leaving_atom": 71}, {"atoms": "Si6–F9", "group": "F", "length_ang": 1.653, "bond_order": 0.56, "charge": -0.58, "hydrogen_bonds_accepted": 1, "angle_from_the_leaving_atom": 71}, {"atoms": "Si6–F10", "group": "F", "length_ang": 1.695, "bond_order": 0.52, "charge": -0.6, "hydrogen_bonds_accepted": 1, "angle_from_the_leaving_atom": 83}, {"atoms": "Si6–F11", "group": "F", "length_ang": 1.663, "bond_order": 0.56, "charge": -0.63, "hydrogen_bonds_accepted": 0, "angle_from_the_leaving_atom": 87}]}, "the products' complex"], "barrier_at_25_C_kJ_per_mol": {"ωB97M-V": 65.1, "PBE0-D3(BJ)": 61.8, "r²SCAN-D4": 66.9, "LC-ωPBE-D3(BJ)": 66.0, "ωB97M-V in C-PCM": 65.5}}, "net_reaction": {"about": "That bond's reaction with the neutral reagent, between separate molecules in the continuum with no explicit water, each at 1 mol/L but for water, which is pure. Against eight measured equilibria, ωB97M-V's net reactions are 28 kJ/mol (109%) too favourable for the four in which HF replaces a borate's OH, and 6 (47%) off on average for the rest. Against the NBS tables (Wagman et al., J. Phys. Chem. Ref. Data 11, Suppl. 2, 1982), ωB97M-V in SMD hydrates a lone HF 14 kJ/mol (43%) too weakly, and a water 4 kJ/mol (16%) too strongly, which by itself makes the side with HF too high.", "smiles": "F + [OH][Ti]([OH])([OH])[O][Si](F)(F)F >> F[Si](F)(F)F + [OH][Ti]([OH])([OH])[OH]", "free_energy_at_25_C_kJ_per_mol": {"ωB97M-V": 5.2, "PBE0-D3(BJ)": 6.8, "r²SCAN-D4": 0.1, "LC-ωPBE-D3(BJ)": 9.8, "CCSD(T)": 4.2, "ωB97M-V in C-PCM": 6.6}, "energy_without_thermal_terms_by_ωB97M-V_kJ_per_mol": 15.6}, "other_saddles_or_held_points": {"about": "These are the structures' own B3LYP-D4 energies, with no thermal terms, above the reactants' complex. None is on the paths above.", "list": [{"between": ["an adduct", "an adduct"], "is_a_saddle": true, "energy_kJ_per_mol": 4.1, "changing_bonds_ang": ["O–H 1.22", "Ti–O 2.51", "O–H 1.19"]}, {"between": ["intermediate 1", "an adduct"], "is_a_saddle": true, "energy_kJ_per_mol": 6.7, "changing_bonds_ang": ["Si–O 2.86"]}, {"between": ["intermediate 1", "an adduct"], "is_a_saddle": true, "energy_kJ_per_mol": 21.6, "changing_bonds_ang": ["Si–O 2.74"]}, {"between": ["the products' complex", "an adduct"], "is_a_saddle": true, "energy_kJ_per_mol": 22.9, "changing_bonds_ang": ["O–H 1.08", "O–Si 2.86", "F–H 1.31"]}, {"between": ["the reactants' complex", "an adduct"], "is_a_saddle": true, "energy_kJ_per_mol": 23.0, "changing_bonds_ang": ["Si–O 2.69"]}, {"between": ["an adduct", "an adduct"], "is_a_saddle": true, "energy_kJ_per_mol": 23.4, "changing_bonds_ang": ["O–H 1.02", "O–H 1.24", "F–H 1.49", "F–H 1.37", "O–H 1.18", "O–H 1.06"]}, {"between": ["an adduct", "a side reaction's product"], "is_a_saddle": true, "energy_kJ_per_mol": 24.6, "changing_bonds_ang": ["O–H 1.15", "Ti–O 3.22", "O–H 1.29"]}, {"between": ["an adduct", "a side reaction's product"], "is_a_saddle": true, "energy_kJ_per_mol": 35.3, "changing_bonds_ang": ["Ti–O 3.16", "O–H 1.26", "F–H 1.25", "F–H 1.48", "O–H 1.16", "O–H 1.02", "O–H 1.12"]}, {"between": ["an adduct", "an adduct"], "is_a_saddle": true, "energy_kJ_per_mol": 36.4, "changing_bonds_ang": ["Si–F 2.79"]}]}, "starts_in_the_search": 8855, "series": ["SiF₃ bound to a metal through O, in which what changes is the group that leaves", "SiF₃–OTi(OH)₃ with each etchant"], "structures_ang": {"the separate cluster": ["O 0.772 2.163 -0.093", "Ti 0.915 0.381 -0.289", "O 1.230 -0.033 -2.012", "O 2.234 -0.257 0.756", "O -0.693 -0.412 0.230", "Si -2.102 -0.940 0.669", "F -2.345 -2.458 0.258", "F -3.302 -0.117 0.026", "F -2.325 -0.876 2.243", "H 1.298 2.731 0.494", "H 1.310 0.589 -2.754", "H 3.007 -0.771 0.471"], "the reactants' complex": ["O -0.551 -1.298 -1.913", "Ti 0.827 -0.938 -0.575", "O 2.163 -1.658 -1.205", "O 0.665 3.217 -0.215", "O 0.215 -2.261 0.732", "Si -0.985 -2.561 1.693", "F -1.116 -1.591 2.955", "F -0.862 -4.018 2.347", "F -2.427 -2.577 1.004", "F -2.371 0.223 -2.120", "F 0.231 1.881 1.943", "O 1.018 0.976 -1.553", "O -1.228 0.226 0.502", "O 1.735 0.145 0.997", "H -0.303 -1.737 -2.739", "H 0.484 1.053 -2.359", "H 1.480 3.734 -0.130", "H -1.726 0.631 -0.227", "H 0.505 2.813 0.685", "H 0.899 1.841 -1.051", "H -0.848 0.957 1.048", "H -1.580 -0.465 -2.069", "H 2.605 0.529 0.808", "H 1.170 0.877 1.443"], "saddle 1": ["O 1.277 0.401 1.454", "Ti 1.023 -0.370 -0.486", "O 2.607 -0.678 -0.790", "O -1.405 -0.019 0.237", "O 0.769 1.377 -1.245", "Si -0.009 2.528 -1.982", "F -1.608 2.522 -1.981", "F 0.253 3.876 -1.118", "F 0.534 3.016 -3.405", "F -0.593 0.634 -3.516", "F -1.475 -2.104 1.840", "O 0.543 -2.217 0.407", "O -0.241 -0.449 3.398", "O 0.100 -1.146 -2.138", "H 0.679 0.108 2.219", "H 2.187 0.385 1.788", "H -1.472 0.793 0.760", "H -1.609 -0.752 0.872", "H 1.272 -2.681 0.846", "H -0.276 -2.259 1.027", "H -0.792 -1.113 2.893", "H -0.865 0.224 3.710", "H -0.259 -0.327 -2.820", "H -0.639 -1.751 -1.970"], "intermediate 1": ["O 1.205 -0.085 2.406", "Ti 0.740 -0.514 0.680", "O -0.769 1.012 0.697", "O -0.767 2.902 -1.182", "O -0.598 -1.701 0.946", "Si -2.111 -2.313 0.742", "F -3.086 -2.557 2.034", "F -2.790 -0.730 0.607", "F -2.697 -2.632 -0.753", "F 1.243 1.709 -2.319", "F -1.570 -3.908 0.861", "O 0.193 -0.455 -1.474", "O 2.110 -1.650 0.222", "O 1.947 1.149 0.030", "H 2.134 -0.057 2.682", "H -0.772 1.746 0.016", "H -0.496 3.772 -0.852", "H 0.563 0.347 -1.955", "H 0.521 -1.233 -1.951", "H 2.975 -1.323 -0.071", "H -1.642 0.565 0.644", "H 0.013 2.557 -1.698", "H 1.764 1.470 -0.914", "H 1.889 1.927 0.606"], "saddle 2": ["O 1.307 1.628 -2.277", "Ti 1.101 0.466 -0.361", "O 2.543 -0.525 -0.983", "O 2.022 1.844 0.450", "O 0.544 -0.482 1.024", "Si -0.023 -1.741 1.987", "F -1.076 -0.652 2.744", "F -1.124 -2.927 2.344", "F 0.765 -2.853 1.004", "F 1.031 -1.836 3.236", "F -1.848 -1.708 -0.134", "O -0.664 1.788 -0.347", "O -2.713 0.534 0.758", "O -0.223 -0.638 -1.579", "H 1.604 1.104 -3.039", "H 2.406 -1.462 -1.191", "H 2.333 2.619 -0.044", "H -2.395 0.457 1.674", "H -0.508 2.603 0.155", "H -1.479 1.360 0.063", "H -2.478 -0.366 0.384", "H 0.500 2.084 -2.567", "H -0.674 -0.174 -2.300", "H -0.952 -1.122 -1.001"], "intermediate 2": ["O -0.995 1.101 -1.750", "Ti 0.243 1.007 -0.353", "O 1.831 1.655 -1.771", "O 0.267 2.749 0.274", "O -0.652 0.093 0.813", "Si -0.880 -1.289 1.906", "F -0.162 -2.325 0.710", "F -1.556 -0.268 3.072", "F -2.417 -1.582 1.211", "F -1.060 -2.626 2.925", "F 0.706 -1.011 2.552", "O 0.941 -0.943 -1.236", "O -2.929 -0.886 -1.429", "O 2.027 0.535 0.864", "H -0.797 1.610 -2.551", "H 2.376 0.957 -2.171", "H 0.063 2.943 1.202", "H -2.277 -0.174 -1.613", "H 0.512 -1.123 -2.087", "H 0.579 -1.612 -0.606", "H -2.748 -1.136 -0.501", "H 2.454 2.319 -1.433", "H 2.758 0.092 0.406", "H 1.716 -0.086 1.567"], "saddle 3": ["O 3.155 1.086 -0.687", "Ti 1.080 0.067 -0.667", "O 0.746 1.336 -1.973", "O 1.028 0.657 1.149", "O -0.501 -0.764 -0.614", "Si -1.195 -2.190 0.217", "F -2.005 -2.636 -1.210", "F -2.542 -1.262 0.714", "F -0.358 -1.732 1.658", "F -1.825 -3.549 1.026", "F 0.173 -3.133 -0.259", "O -0.826 2.484 1.114", "O -2.226 1.229 -0.407", "O 2.145 -1.407 -0.976", "H 3.785 0.700 -0.056", "H 1.464 1.766 -2.463", "H 0.567 -0.043 1.655", "H -1.615 0.444 -0.590", "H -1.237 2.585 1.989", "H -2.960 0.821 0.088", "H -1.586 1.891 0.373", "H 3.154 2.038 -0.497", "H 1.627 -2.223 -0.808", "H -0.048 1.833 1.222"], "intermediate 3": ["O -0.209 -1.361 -2.175", "Ti 0.833 -0.065 -1.431", "O 2.509 -0.538 -2.033", "O 0.542 1.375 -2.537", "O -0.794 0.400 -0.194", "Si -2.228 -0.372 0.596", "F -3.173 0.944 0.111", "F -3.548 -1.104 1.345", "F -2.566 -1.201 -0.867", "F -1.220 -1.683 1.074", "F -1.822 0.441 2.058", "O 0.803 1.024 2.480", "O 1.243 -1.526 0.229", "O 1.761 1.280 0.017", "H -1.140 -1.411 -1.864", "H 3.060 -1.205 -1.595", "H -0.242 1.422 -3.106", "H -0.865 1.362 -0.123", "H 1.832 -1.184 0.919", "H 2.729 1.222 0.057", "H 0.377 -1.690 0.675", "H -0.155 0.833 2.365", "H 1.430 1.222 0.962", "H 0.842 1.817 3.036"], "saddle 4": ["O -1.355 -0.266 -2.425", "Ti 0.027 0.689 -1.682", "O 1.323 -0.670 -1.677", "O 0.189 1.937 -3.030", "O -0.815 1.022 -0.080", "Si -2.373 -1.263 1.455", "F -2.432 -1.612 -0.153", "F -3.234 -2.349 2.300", "F -1.665 -0.171 2.448", "F -3.656 -0.219 1.245", "F -0.957 -2.180 1.538", "O 2.111 1.044 1.775", "O 1.672 -1.495 0.949", "O 1.665 1.881 -0.721", "H -1.860 -0.843 -1.822", "H 1.105 -1.474 -2.174", "H 0.543 2.827 -2.880", "H -0.364 1.255 0.745", "H 1.930 0.083 1.592", "H 1.407 1.329 2.378", "H 0.768 -1.766 1.200", "H 1.590 -1.246 -0.003", "H 2.508 1.864 -1.200", "H 1.875 1.623 0.222"], "the products' complex": ["O 0.878 2.667 -1.827", "Ti -0.161 1.994 -0.476", "O -1.830 2.481 -1.069", "O -1.033 0.724 0.979", "O 0.127 3.258 0.819", "Si 0.544 -2.728 0.697", "F 0.377 -3.432 2.235", "F 1.380 -1.381 1.403", "F 2.027 -3.535 0.490", "F 0.802 -1.999 -0.876", "F -0.299 -4.006 -0.043", "O 1.607 0.915 0.172", "O -0.949 -1.806 0.889", "O -0.409 0.162 -1.663", "H -0.838 0.964 1.897", "H 1.156 2.148 -2.599", "H -2.622 2.239 -0.563", "H -0.597 3.723 1.267", "H 2.305 0.815 -0.494", "H 1.520 0.037 0.627", "H -0.993 -0.308 0.921", "H -1.691 -2.191 0.404", "H 0.032 -0.671 -1.349", "H -1.333 -0.069 -1.840"], "saddle 5": ["O 0.224 1.453 -1.220", "Ti 0.293 0.521 0.772", "O 2.594 0.398 -0.092", "O 0.921 2.142 1.525", "O -1.354 0.563 0.958", "Si -3.366 0.092 -1.476", "F -4.329 -0.124 -2.760", "F -3.613 1.580 -0.844", "F -2.422 -1.252 -1.283", "F -2.098 0.751 -2.388", "F -4.425 -0.543 -0.362", "O 3.254 -1.781 1.434", "O 0.264 -1.271 -0.621", "O 0.907 -0.731 2.101", "H -0.580 1.222 -1.735", "H 0.245 -1.279 2.547", "H 0.265 2.791 1.818", "H 3.088 1.187 0.175", "H 0.486 -2.088 -0.148", "H 2.379 -1.484 1.810", "H -0.651 -1.392 -0.944", "H 3.902 -1.630 2.138", "H 3.030 -0.353 0.378", "H 0.984 1.229 -1.780"]}, "run_times": ["search by a learned potential (OrbMol-v2) plus a model of solvation (24 atoms): 823 s on 32 vCPUs (AMD EPYC).", "convergence of saddles, with the descents to their ends, by B3LYP-D4 in C-PCM water, in PySCF, 24 runs (24 atoms): 486 to 1,315 s each on 8 vCPUs (AMD EPYC, Intel Xeon).", "relaxation of the lowest candidates by B3LYP-D4 in C-PCM water, in PySCF, 12 runs (12 to 24 atoms): 221 to 1,301 s each on 8 vCPUs (AMD EPYC, Intel Xeon).", "search by a learned potential (OrbMol-v2) plus a model of solvation, 5 runs (12 to 24 atoms): 101 to 2,247 s each on 16 vCPUs (AMD EPYC, Intel Xeon).", "vibrations by B3LYP-D4 in C-PCM water, in PySCF, 16 runs (12 to 24 atoms): 133 to 2,032 s each on 16 vCPUs (AMD EPYC, Intel Xeon).", "def2-TZVPD single points in PySCF, in four functionals in SMD water, and in ωB97M-V also in C-PCM and a vacuum, 23 runs (24 atoms): 760 to 1,088 s each on 8 vCPUs (AMD EPYC, Intel Xeon).", "relaxation of the lowest candidates by B3LYP-D4 in C-PCM water, in PySCF, 7 runs (2 to 12 atoms): 12 to 163 s each on 4 vCPUs (AMD EPYC, Intel Xeon).", "vibrations by B3LYP-D4 in C-PCM water, in PySCF, 6 runs (2 to 12 atoms): 7 to 189 s each on 4 vCPUs (AMD EPYC, Intel Xeon).", "def2-TZVPD single points in PySCF, in four functionals in SMD water, and in ωB97M-V also in C-PCM and a vacuum, 6 runs (2 to 12 atoms): 11 to 299 s each on 4 vCPUs (AMD EPYC, Intel Xeon).", "search by a learned potential (OrbMol-v2) plus a model of solvation, 3 runs (2 to 9 atoms): 11 to 205 s each on 4 vCPUs (AMD EPYC, Intel Xeon)."]}